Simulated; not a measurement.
{"film": "amorphous In–Ga–Zn oxide (In:Ga:Zn = 5:1:6)", "defect": "one added H", "method": "Plane-wave PAW DFT in VASP 6.6.1, with the potentials In_d, Ga_d_GW, Zn, O and H, at 450 eV, in a periodic amorphous cell of about 72 metal atoms, made self-consistent at the one k-point (¼, ¼, ¼). Each run begins with a rough one in PBEsol, which in a charged cell gives a BRMIX warning, as it starts from neutral atoms. Every run is a single point at a structure that r²SCAN relaxed in our DFT code, in a cell that a learned potential had quenched. A defect's structure is a minimum from a search about one site. It needn't be the lowest there, nor its charge the stable one. The cell has one defect for about 100 O, and a uniform background cancels any charge. Its O are matched to the perfect film's by the least movement, which also names any vacant site, and a distance from the defect is from the nearest of that site and its H. r²SCAN and LAK are meta-GGAs, and HSE06 is a screened hybrid. A quadrupole coupling, as NMR sees it, is C_Q = eQV_zz/h, where V_zz is the largest principal value in size of the electric field gradient at the nucleus, with the atoms at rest and no spin. η is that tensor's asymmetry, from 0 to 1, and near 1 the sign of C_Q means little. Q is 2.85783 for ²H, −25.58 for ¹⁷O, 772 for ¹¹⁵In, 107 for ⁷¹Ga and 122 for ⁶⁷Zn, in mb (Pyykkö, Mol. Phys. 116, 1328, 2018), the last good to 8%. The cores are frozen, so their polarisation is left out. The atoms described are any H, any hydroxyl's O, the nearest metal to any H on metal and, where electrons are trapped, the nearby metal or pair of metals whose spheres gain most s electrons in r²SCAN. Beside an H, those must also match the metals that hold the electrons in our DFT code. If that leaves no O or no metal, the most changed one is added, which is that within 4 Å whose 1s level the defect moves most, up or down. In, Ga and Zn count as bonded to O within 2.65, 2.35 and 2.5 Å, and to H within 2.45, 2.2 and 2.25, and H to O within 1.3.", "film's_making": "The film is modelled by 7 cubic, periodic and stoichiometric cells of 162 atoms, with no surface and no hydrogen of their own. A learned potential cooled each from a melt, at 10 K/ps from 1,900 to 700 K, at no pressure. 1 more of this film's cells was dropped for beginning to crystallise. r²SCAN relaxed the cells to zero pressure, though a cube keeps a shear stress of about 1 GPa, and aged them: it put a vacancy (neutral, and +2) or a proton at each O, or a hydride beside each metal atom, relaxed, undid that and relaxed again, and kept any form that was over 0.04 eV lower with no O–O or metal–metal bond. A wider search can still find lower ones. A sputtered or ALD film isn't made so, and its structure may differ.", "known_errors": "Against PySCF's r²SCAN with all electrons in 11 small molecules, the gradients at In, Ga and Zn were on average 10 to 12% too small with the usual potentials, and 2 to 4% with semicore ones, which free the next s and p shells. With either they were about 4% too small at O, and 3% too large at H. In four cells of amorphous InGaZnO₄, semicore potentials raised In's by 10%, Ga's by 9% and Zn's by 4%. No value here is corrected for that. In five defects' cells with the usual potentials, a cutoff of 600 eV or four k-points moved an element's in r²SCAN by under 1% on average. No larger cell was tried, and no second code has repeated a film.", "lab_check": "Against seven measured couplings of Zn, Ga and O in crystalline oxides and hydroxides, r²SCAN's median miss was 20%, which misses our bar of 15%, LAK's 20% and HSE06's 18%. r²SCAN's were 20 to 26% too small at three Ga, 43% at the one Zn, and up to 17% too large at three O. With semicore potentials, which we tried afterwards, its median miss was 18%. We found none at In or H, or in a film.", "series": "Quadrupole couplings: added H atoms in amorphous In–Ga–Zn oxide (In:Ga:Zn = 5:1:6)", "cell": {"name": "cell 5, site 76", "atoms_with_no_defect": "In30 Ga6 Zn36 O90", "side_Å": 12.78, "film's_density_g/cm³": 6.14}, "charge": "+1", "hydrogen_is": "a hydroxyl", "atoms_within_4_Å_of_the_defect_or_described_below,_by_their_numbers_in_this_cell,_xyz_in_Å": "H 162: 0.00 0.00 0.00; O 138: 0.82 -0.13 -0.50; O 82: -1.62 1.46 0.24; Zn 37: 1.45 1.79 -0.79; Ga 35: -1.44 1.45 -1.59; Zn 66: 2.26 -0.76 1.07; O 84: 0.64 -1.98 1.62; Zn 54: -0.46 2.05 1.77; In 14: 0.62 -2.64 -0.46; O 149: -1.65 -0.06 -2.55; O 88: -1.58 -2.51 -0.80; O 76: 1.09 2.76 0.87; O 116: 0.40 0.81 2.97; Zn 38: 0.11 -0.52 -3.10; O 153: 0.08 2.35 -2.12; Zn 48: -2.95 0.42 1.16; O 158: -2.27 -1.20 2.07; In 1: -0.53 -1.05 3.24; O 104: 2.75 -2.18 -0.36; O 122: 0.82 -2.29 -2.58; O 80: 3.32 0.92 1.00; Zn 57: -2.50 -2.75 0.93; In 27: -3.10 -1.38 -1.85; Zn 36: 2.94 -1.41 -2.24; O 106: -3.94 -0.48 -0.21", "nuclei": [{"nucleus": "²H of atom 162", "is": "a hydroxyl's H", "neighbours_(and_how_many_O_each_metal_has)": "nearest O at 0.970 and 2.19 Å; its O has Zn at 2.04 Å (4 O), Zn at 2.22 Å (5 O), In at 2.52 Å (6 O)", "C_Q_MHz": {"r²SCAN": 0.289, "LAK": 0.289, "HSE06": 0.291}, "η": {"r²SCAN": 0.02, "LAK": 0.03, "HSE06": 0.02}}, {"nucleus": "¹⁷O of atom 138", "is": "a hydroxyl's O", "neighbours_(and_how_many_O_each_metal_has)": "Zn at 2.04 Å (4 O), Zn at 2.22 Å (5 O), In at 2.52 Å (6 O); H at 0.970 Å", "from_the_defect_Å": 0.97, "in_the_perfect_film": "Zn at 1.95 Å (4 O), Zn at 2.18 Å (5 O), Zn at 2.21 Å (5 O), In at 2.29 Å (6 O)", "moved_from_there_Å": 0.38, "in_the_perfect_film_in_r²SCAN": {"C_Q_MHz": 3.82, "η": 0.46}, "C_Q_MHz": {"r²SCAN": -6.29, "LAK": -6.67, "HSE06": -6.29}, "η": {"r²SCAN": 0.41, "LAK": 0.36, "HSE06": 0.43}}, {"nucleus": "⁶⁷Zn of atom 38", "is": "the most changed metal within 4 Å", "neighbours": "O at 1.90, 1.97, 1.99 and 2.09 Å; nearest metal Ga at 2.93 Å", "from_the_defect_Å": 3.14, "in_the_perfect_film": "O at 1.94, 1.98, 1.99, 2.18 and 2.33 Å; nearest metal Ga at 2.81 Å", "moved_from_there_Å": 0.3, "in_the_perfect_film_in_r²SCAN": {"C_Q_MHz": -23.0, "η": 0.61}, "C_Q_MHz": {"r²SCAN": 34.2, "LAK": 34.9, "HSE06": 34.6}, "η": {"r²SCAN": 0.61, "LAK": 0.6, "HSE06": 0.65}}], "other_atoms_within_4_Å": {"columns": "the atom (and its neighbours), its distance from the defect in Å, C_Q in MHz in the perfect film in r²SCAN, the same here in r²SCAN, LAK and HSE06, and η here in r²SCAN", "rows": ["O 82 (InGaZn2) 2.19 -2.91 -3.10 -2.96 -3.20 0.20", "Zn 37 (4 O) 2.44 11.2 -11.9 -12.2 -12.4 0.92", "Ga 35 (4 O) 2.58 13.7 -9.8 9.8 -10.2 0.96", "Zn 66 (5 O) 2.61 -18.2 -17.7 -18.2 -18.4 0.90", "O 84 (In3Zn) 2.64 4.10 4.06 3.85 4.26 0.55", "Zn 54 (4 O) 2.75 20.5 21.2 21.5 21.4 0.67", "In 14 (6 O) 2.75 162 188 187 199 0.50", "O 149 (InGaZn) 3.04 4.61 4.86 4.60 5.01 0.12", "O 88 (In2Zn2) 3.07 2.99 3.08 2.94 3.21 0.81", "O 76 (Zn4) 3.09 0.50 0.80 0.80 0.81 0.75", "O 116 (InGaZn) 3.10 4.71 4.62 4.29 4.84 0.37", "O 153 (InGaZn) 3.16 3.37 3.37 3.18 3.55 0.48", "Zn 48 (4 O) 3.20 13.1 12.5 12.8 12.9 0.83", "O 158 (In2Zn2) 3.30 1.39 1.39 1.27 1.47 0.33", "In 1 (5 O) 3.44 148 135 133 142 0.51", "O 104 (In2Zn2) 3.53 -2.35 -1.99 -1.83 -2.23 0.14", "O 122 (InGaZn2) 3.54 -3.07 2.95 2.80 3.08 0.87", "O 80 (In2Zn2) 3.59 1.78 1.80 1.79 1.80 0.68", "Zn 57 (4 O) 3.83 9.6 9.8 10.0 10.2 0.24", "In 27 (5 O) 3.86 -225 -256 -256 -273 0.73", "Zn 36 (5 O) 3.95 -13.8 14.7 15.1 15.0 0.91", "O 106 (InZn3) 3.97 -2.14 -2.24 -2.11 -2.41 0.87"]}, "run_times": ["r²SCAN ground state, with core levels and field gradients, in VASP, 2 runs (162 to 163 atoms): 434 to 504 s each on 16 vCPUs (Intel Xeon).", "LAK ground state, with core levels and field gradients, in VASP (163 atoms): 496 s on 16 vCPUs (AMD EPYC).", "HSE06 ground state, with core levels and field gradients, in VASP (163 atoms): 2,081 s on 16 vCPUs (Intel Xeon)."]}